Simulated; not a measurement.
{"series": "Core levels after a step on α-cristobalite SiO₂(101) with 4.9 single silanols per nm²: first MgL₂ binds at O–H and loses L as HL; and in this step O₃ adds across a C–C bond of the grafted group's L", "what_changes": "the ligand L", "about": "These values are gathered from the members' own records, and the series may have further members that aren't given here. A pair of members is compared in the methods that have both. The methods disagree on it if two put it in opposite orders, each by more than any stated margin, and it's otherwise too close to tell if one is within that margin. Signs are counted likewise. A percentage is null where the mean size is within the margin. Agreement between methods doesn't show that they're right.", "quantities": [{"quantity": "Mg 2p3/2 binding energy from the clean face's vacuum level, in eV", "methods_and_checks": ["Plane-wave PAW DFT in VASP 6.6.1, as the difference of total energies with and without a core hole, corrected on a surface for the hole's periodic images. Each functional takes the same structure, which r²SCAN+rVV10 in our DFT code relaxed, mostly from a learned potential's proposal. Each element's binding energies are tied to one measured line, so the functionals' agreement on their size shows little, and it's their changes between members that test them. The runs have a frozen core, and on our test molecules r²SCAN's 2p shifts of Al, Si, P and S were on average 6 to 7% larger than all-electron PySCF's, by up to 0.6 eV, and some metals' were off by as large a share or more. A small shift whose initial- and final-state parts nearly cancel can be off by a larger one. A member with unlike atoms of an element gives the sort that its note names. Unless the quantity names an element, that atom can be of another element from one member to the next, as the one that binds comes first. Outside metals each face has its own zero, its vacuum level, so a change of binding energy between faces includes that of their potentials, and spectra wouldn't show it as it stands. Members can differ in their site and coverage, and their own records have the known errors."], "members": [{"member": "Cp", "note": "2p3/2 of Mg in C5H5MgO3, bonded to C and O, and to 4 O of the surface; its own record has a doubt; its sort is unchecked against measurements", "r²SCAN": 55.99, "HSE06": 56.1, "PBEsol": 55.8}, {"member": "EtCp", "note": "2p3/2 of Mg in C7H9MgO3, bonded to C, and to 3 O of the surface; its sort is unchecked against measurements", "r²SCAN": 56.09, "HSE06": 56.2, "PBEsol": 55.92}], "agreement": {"margin": 0.1, "all methods": {"on_each_member's_sign": {"agree": 2, "disagree": 0}, "on_each_pair's_order": {"agree": 0, "disagree": 0, "too_close_to_tell": 1}}, "HSE06 against r²SCAN": {"on_each_member's_sign": {"agree": 2, "disagree": 0}, "on_each_pair's_order": {"agree": 0, "disagree": 0, "too_close_to_tell": 1}, "mean_difference": 0.11, "mean_absolute_difference_as_percent_of_the_mean_size": 0.2, "mean_absolute_difference_in_changes_between_members_as_percent_of_their_mean_size": 0.0}, "PBEsol against r²SCAN": {"on_each_member's_sign": {"agree": 2, "disagree": 0}, "on_each_pair's_order": {"agree": 0, "disagree": 0, "too_close_to_tell": 1}, "mean_difference": -0.18, "mean_absolute_difference_as_percent_of_the_mean_size": 0.3, "mean_absolute_difference_in_changes_between_members_as_percent_of_their_mean_size": 20.0}}}, {"quantity": "O 1s binding energy from the clean face's vacuum level, in eV", "methods_and_checks": ["Plane-wave PAW DFT in VASP 6.6.1, as the difference of total energies with and without a core hole, corrected on a surface for the hole's periodic images. Each functional takes the same structure, which r²SCAN+rVV10 in our DFT code relaxed, mostly from a learned potential's proposal. Each element's binding energies are tied to one measured line, so the functionals' agreement on their size shows little, and it's their changes between members that test them. The runs have a frozen core, and on our test molecules r²SCAN's 2p shifts of Al, Si, P and S were on average 6 to 7% larger than all-electron PySCF's, by up to 0.6 eV, and some metals' were off by as large a share or more. A small shift whose initial- and final-state parts nearly cancel can be off by a larger one. A member with unlike atoms of an element gives the sort that its note names. Unless the quantity names an element, that atom can be of another element from one member to the next, as the one that binds comes first. Outside metals each face has its own zero, its vacuum level, so a change of binding energy between faces includes that of their potentials, and spectra wouldn't show it as it stands. Members can differ in their site and coverage, and their own records have the known errors."], "members": [{"member": "Cp", "note": "1s of O in C5H5MgO3, bonded to O, C and Mg; its own record has a doubt; its sort is unchecked against measurements. Its energy was slow to settle, probably as electrons drifted into a level that the hole pulls down, so every functional's value may include some or all of that transfer.", "HSE06": 539.42, "PBEsol": 539.22}, {"member": "EtCp", "note": "1s of O in C7H9MgO3, bonded to C and O; its own record has a doubt; its sort is unchecked against measurements. Its energy was slow to settle, probably as electrons drifted into a level that the hole pulls down, so every functional's value may include some or all of that transfer.", "HSE06": 538.19, "PBEsol": 538.07}]}, {"quantity": "C 1s binding energy from the clean face's vacuum level, in eV", "methods_and_checks": ["Plane-wave PAW DFT in VASP 6.6.1, as the difference of total energies with and without a core hole, corrected on a surface for the hole's periodic images. Each functional takes the same structure, which r²SCAN+rVV10 in our DFT code relaxed, mostly from a learned potential's proposal. Each element's binding energies are tied to one measured line, so the functionals' agreement on their size shows little, and it's their changes between members that test them. The runs have a frozen core, and on our test molecules r²SCAN's 2p shifts of Al, Si, P and S were on average 6 to 7% larger than all-electron PySCF's, by up to 0.6 eV, and some metals' were off by as large a share or more. A small shift whose initial- and final-state parts nearly cancel can be off by a larger one. A member with unlike atoms of an element gives the sort that its note names. Unless the quantity names an element, that atom can be of another element from one member to the next, as the one that binds comes first. Outside metals each face has its own zero, its vacuum level, so a change of binding energy between faces includes that of their potentials, and spectra wouldn't show it as it stands. Members can differ in their site and coverage, and their own records have the known errors."], "members": [{"member": "Cp", "note": "1s of C in C5H5MgO3, bonded to H, 2 C and Mg; its own record has a doubt; its sort is unchecked against measurements", "r²SCAN": 289.12, "HSE06": 289.12, "PBEsol": 289.32}, {"member": "EtCp", "note": "1s of C in C7H9MgO3, bonded to H, O and 2 C; its sort is unchecked against measurements", "r²SCAN": 291.21, "HSE06": 291.35, "PBEsol": 291.25}], "agreement": {"margin": 0.1, "all methods": {"on_each_member's_sign": {"agree": 2, "disagree": 0}, "on_each_pair's_order": {"agree": 1, "disagree": 0}}, "HSE06 against r²SCAN": {"on_each_member's_sign": {"agree": 2, "disagree": 0}, "on_each_pair's_order": {"agree": 1, "disagree": 0}, "mean_difference": 0.07, "mean_absolute_difference_as_percent_of_the_mean_size": 0.0, "mean_absolute_difference_in_changes_between_members_as_percent_of_their_mean_size": 6.7}, "PBEsol against r²SCAN": {"on_each_member's_sign": {"agree": 2, "disagree": 0}, "on_each_pair's_order": {"agree": 1, "disagree": 0}, "mean_difference": 0.12, "mean_absolute_difference_as_percent_of_the_mean_size": 0.0, "mean_absolute_difference_in_changes_between_members_as_percent_of_their_mean_size": 7.7}}}, {"quantity": "shift from the substrate's own line, of a surface atom that the species has changed, in eV", "methods_and_checks": ["Plane-wave PAW DFT in VASP 6.6.1, as the difference of total energies with and without a core hole, corrected on a surface for the hole's periodic images. Each functional takes the same structure, which r²SCAN+rVV10 in our DFT code relaxed, mostly from a learned potential's proposal. Each element's binding energies are tied to one measured line, so the functionals' agreement on their size shows little, and it's their changes between members that test them. The runs have a frozen core, and on our test molecules r²SCAN's 2p shifts of Al, Si, P and S were on average 6 to 7% larger than all-electron PySCF's, by up to 0.6 eV, and some metals' were off by as large a share or more. A small shift whose initial- and final-state parts nearly cancel can be off by a larger one. A member with unlike atoms of an element gives the sort that its note names. Unless the quantity names an element, that atom can be of another element from one member to the next, as the one that binds comes first. Outside metals each face has its own zero, its vacuum level, so a change of binding energy between faces includes that of their potentials, and spectra wouldn't show it as it stands. Members can differ in their site and coverage, and their own records have the known errors."], "members": [{"member": "Cp", "note": "1s of surface O bonded to Si, and to Mg of the species; its own record has a doubt; its sort is unchecked against measurements", "r²SCAN": -2.41, "HSE06": -2.46, "PBEsol": -2.32}, {"member": "EtCp", "note": "1s of surface O bonded to Si, and to Mg of the species; its sort is unchecked against measurements", "r²SCAN": -2.21, "HSE06": -2.24, "PBEsol": -2.12}], "agreement": {"margin": 0.1, "all methods": {"on_each_member's_sign": {"agree": 2, "disagree": 0}, "on_each_pair's_order": {"agree": 1, "disagree": 0}}, "HSE06 against r²SCAN": {"on_each_member's_sign": {"agree": 2, "disagree": 0}, "on_each_pair's_order": {"agree": 1, "disagree": 0}, "mean_difference": -0.04, "mean_absolute_difference_as_percent_of_the_mean_size": 1.7, "mean_absolute_difference_in_changes_between_members_as_percent_of_their_mean_size": 10.0}, "PBEsol against r²SCAN": {"on_each_member's_sign": {"agree": 2, "disagree": 0}, "on_each_pair's_order": {"agree": 1, "disagree": 0}, "mean_difference": 0.09, "mean_absolute_difference_as_percent_of_the_mean_size": 3.9, "mean_absolute_difference_in_changes_between_members_as_percent_of_their_mean_size": 0.0}}}]}